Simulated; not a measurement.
{"formula": "AuTiF6", "space_group": "C2/m", "property": "altermagnetism and spin splitting", "method": {"name": "r²SCAN+U+rVV10 (U = 1.4 eV on Ti)", "program": "dft", "known_error": "Its classing of a given order agreed with a second analysis for all 137 antiferromagnets in our tests, so it is as sure as the calculated order and structure."}, "notes": ["The values leave out spin–orbit coupling.", "The remaining notes are on the crystal's structure and ground state.", "With spin–orbit coupling a gap in r²SCAN+U+rVV10 is usually too narrow, so it needn't be nearer the real one than the gap without.", "r²SCAN+U+rVV10 can choose the wrong magnetic order, or give one to a crystal that really has none."], "caution": "The crystal's structure or ground state is in some doubt; see the notes after the results.", "values": {"is_altermagnet": false, "largest_spin_moment_within_a_sphere_μB": 0.61}, "structure": {"cell": {"a": 8.039, "b": 5.709, "c": 5.096, "beta": 112.02}, "sites": [["Au", "2a", 0, 0, 0], ["Ti", "2d", 0, 0.5, 0.5], ["F", "4i", 0.279, 0, 0.5198], ["F", "8j", 0.0809, 0.2662, 0.7878]], "relaxed_in": "r²SCAN+U+rVV10 (U = 1.4 eV on Ti)", "starting_structure": "a calculated one from the Alexandria database"}, "ground_state": {"method": "r²SCAN+U+rVV10", "program": "dft", "energy_above_hull_meV_per_atom": 54, "magnetic_order": "antiferromagnetic"}, "notes_on_the_results": {"notes": ["In the calculated order, spins are parallel out to 4.93 Å, and opposed in all of the Au–Au pairs at 5.10 Å and in none at 5.71 Å. The real crystal's pattern can be another.", "It isn't an altermagnet, since a translation takes one spin's atoms to the other's, which makes the two spins' bands the same at every k-point. None of the orders that were searched is one.", "The remaining notes are on the crystal's structure and ground state.", "The crystal has moments on Au, which has no U, and in our tests on such compounds the gap in r²SCAN+U+rVV10 was typically a third of HSE06's."]}}